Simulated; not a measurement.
{"formula": "AgAl5S8", "space_group": "F-43m", "property": "electronic permittivity and Born charges", "method": {"name": "HSE06 perturbation theory, with the ions held, on the structure from r²SCAN", "program": "dft", "known_error": "In our tests of HSE06 on 19 crystals without moments, the electronic permittivity was typically 2% from the measured one, and at worst 35% too low."}, "notes": ["The indices and the reflectance, at normal incidence, hold well below the gap and above the vibrations, and the polarisability is by Clausius and Mossotti's relation.", "Tensors have x along a and y in the plane of a and b, and a Born tensor is that of the atom at its site's listed position, with a row for each direction of the field. An element's sites are numbered in the structure's order.", "The structure's stability wasn't tested in HSE06.", "The remaining notes are on the crystal's structure and ground state.", "r²SCAN puts Cu's and Ag's filled d levels too high, so such a compound's gap is typically 0.6 to 1.1 eV too narrow, and can close."], "structure": {"cell": {"a": 10.12}, "sites": [["Ag", "4a", 0, 0, 0], ["Al", "4c", 0.25, 0.25, 0.25], ["Al", "16e", 0.6318, 0.6318, 0.6318], ["S", "16e", 0.3832, 0.3832, 0.3832], ["S", "16e", 0.8632, 0.8632, 0.8632]], "relaxed_in": "r²SCAN", "starting_structure": "a calculated one from the Materials Project"}, "values": {"electronic_permittivity": 5.8, "refractive_index": 2.41, "principal_refractive_indices": [2.408, 2.408, 2.408], "birefringence": 0.0, "reflectance_below_the_gap": 0.171, "electronic_polarisability_Å3_per_formula_unit": 38.1, "electronic_permittivity_tensor": [[5.8, 0, 0], [0, 5.8, 0], [0, 0, 5.8]], "born_charges_e": [{"site": "Ag", "mean": 0.63}, {"site": "Al1", "mean": 3.14}, {"site": "Al2", "mean": 3.12, "tensor": [[3.12, 0.33, 0.33], [0.33, 3.12, 0.33], [0.33, 0.33, 3.12]]}, {"site": "S1", "mean": -2.22, "tensor": [[-2.22, -0.36, -0.36], [-0.36, -2.22, -0.36], [-0.36, -0.36, -2.22]]}, {"site": "S2", "mean": -1.84, "tensor": [[-1.84, 0.08, 0.08], [0.08, -1.84, 0.08], [0.08, 0.08, -1.84]]}]}, "ground_state": {"method": "r²SCAN", "program": "dft", "energy_above_hull_meV_per_atom": 27, "magnetic_order": "none"}, "run_times": {"this_property": ["HSE06 single point (14 atoms, 16 k-points): 11 s on 16 vCPUs (Intel Xeon).", "HSE06 DFPT permittivity and Born charges with their ground state (14 atoms, 16 k-points, 32-point k-mesh for the field's response in a reduced basis, 256-point k-mesh for the sum of the electric susceptibility, 2×2×2 k-mesh for the exact exchange in that response): 6.4 min on 16 vCPUs (AMD EPYC).", "Together these used 1.8 vCPU-hours."]}}